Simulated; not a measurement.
{"formula": "BaSr3Ir2", "space_group": "C2/m", "property": "one free layer's structure and bands, and the energy to peel it off the crystal", "method": {"name": "r²SCAN+rVV10", "program": "dft", "known_error": "Layers with moments or a Hubbard U are all but untested against measurement, and in our tests of r²SCAN+rVV10 on others its exfoliation energies lay within the wide scatter of measurements for three crystals and 35% under the one measurement for a fourth, and of gapless layers only graphene has been compared, whose work function it put 0.3 eV too low."}, "notes": ["The layer's values leave out spin–orbit coupling.", "r²SCAN can give a metal moments that the real one lacks, so the layer's may be false, and so may the bands that it has with them.", "The layer was relaxed with about 14 Å of vacuum between its images, keeping its symmetry, and wasn't tested for distortions or unstable vibrations. Its cell is converged to about 0.3% by its stress, with any steps made between relaxations in fixed cells.", "The space group and the ground state are the bulk crystal's, as are the sizes of the errors in the later notes, though their warnings about the method hold for the layer too."], "caution": "Some of these results are doubtful; see the notes after them.", "structure": {"free_layer": {"layer_group_in_its_standard_setting": "p2_1/m11", "cell": {"a": 4.544, "b": 12.218, "gamma": 90.0}, "columns": ["element", "x", "y", "height_Å", "moment_within_its_sphere_μB"], "atoms": [["Ba", 0.75, 0.3093, -1.712, -0.02], ["Ba", 0.25, 0.6907, 1.712, -0.02], ["Sr", 0.25, 0.0257, -2.63, 0.0], ["Sr", 0.25, 0.5709, -2.566, 0.0], ["Sr", 0.75, 0.7992, -1.05, 0.0], ["Sr", 0.25, 0.2008, 1.05, 0.0], ["Sr", 0.75, 0.4291, 2.566, 0.0], ["Sr", 0.75, 0.9742, 2.63, 0.0], ["Ir", 0.75, 0.0329, -0.251, -0.25], ["Ir", 0.75, 0.5335, -0.188, -0.21], ["Ir", 0.25, 0.4665, 0.188, -0.21], ["Ir", 0.25, 0.9671, 0.251, -0.25]], "relaxed_in": "r²SCAN+rVV10"}, "bulk_crystal": {"cell": {"a": 18.538, "b": 4.526, "c": 12.311, "beta": 117.14}, "sites": [["Ba", "4i", 0.1583, 0, 0.2392], ["Sr", "4i", 0.1665, 0, 0.7474], ["Sr", "4i", 0.4104, 0, 0.5546], ["Sr", "4i", 0.4109, 0, 0.0685], ["Ir", "4i", 0.2396, 0, 0.0242], ["Ir", "4i", 0.2402, 0, 0.5249]], "relaxed_in": "r²SCAN+rVV10", "starting_structure": "a calculated one from the Alexandria database"}}, "values": {"exfoliation_energy_meV_per_Å2": 48.3, "exfoliation_energy_meV_per_atom": 224, "layer_band_gap_eV": 0.0, "layer_states_at_fermi_level_per_eV_per_atom": 0.57, "layer_work_function_eV": 2.85, "layer_magnetic_order": "ferromagnetic", "layer_net_moment_μB_per_formula_unit": 0.76, "layer_thickness_between_outermost_nuclei_Å": 5.26, "layer_strain_when_freed_percent": {"least": -0.8, "greatest": 0.4}, "layer_spacing_in_the_crystal_Å": 8.25, "shortest_contact_between_layers_Å": 4.11}, "ground_state": {"method": "r²SCAN+rVV10", "program": "dft", "energy_above_hull_meV_per_atom": 36, "magnetic_order": "ferrimagnetic", "kind_of_order_is_decided_in_this_method": false}, "notes_on_the_results": {"notes": ["Those differ slightly, which adds to the error of any difference between the runs, and can by itself fail a check.", "The free layer keeps the order of spins that it has within the crystal, though the crystal as a whole is ferrimagnetic, and no other was tried.", "The shortest contact between the crystal's layers is Sr–Sr, which may be partly a chemical bond, unlike those in the van der Waals crystals of our tests.", "The remaining notes are on the crystal's structure and ground state.", "The magnetic order is undecided, since a rougher run with opposed spins, which are slight within the atomic spheres, ended near or below parallel spins and wasn't followed up. DFT often gives a metal weak moments that the real one lacks, so this one's may not be real."]}, "run_times": {"this_property": ["r²SCAN+rVV10 single point, 9 runs (12 atoms, 480 k-points, spin-polarised): 3.6 to 6.0 min each on 16 vCPUs (AMD EPYC), summing to 42 min.", "r²SCAN+rVV10 single point, 2 runs (12 atoms, 60 k-points, spin-polarised, cell with vacuum): 3.2 to 18 min each on 16 vCPUs (AMD EPYC).", "r²SCAN+rVV10 relaxation in a fixed cell, 4 runs (12 atoms, 60 k-points, spin-polarised, cell with vacuum): from 5.7 min (4 steps) to 23 min (8 steps) on 16 vCPUs (AMD EPYC), summing to 42 min.", "r²SCAN+rVV10 single point with band energies (12 atoms, 60 k-points, bands at 77 k-points, spin-polarised, cell with vacuum): 12 min on 16 vCPUs (AMD EPYC).", "Together these used 31 vCPU-hours."]}}